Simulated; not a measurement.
{"formula": "Tl2TiI4Cl2", "space_group": "C2/m", "property": "electric field gradients and quadrupole couplings", "method": {"name": "r²SCAN+rVV10", "program": "dft", "known_error": "In our tests on 74 crystals, 83 quadrupole couplings of various elements lay typically 10% from the measured ones, and within 25% four times in five, though small ones can be far off."}, "notes": ["The gradients are for atoms at rest. Vzz is the tensor's principal value of largest size. A coupling is the size of eQVzz/h, for the isotope's tabulated quadrupole moment Q (Stone, IAEA, INDC(NDS)-0833, 2021).", "Spin–orbit coupling is left out, which can move the gradients at and beside Tl and I. In our tests it moved some heavy elements' by next to nothing, and Bi's in Bi₂Se₃ by over half.", "We haven't compared a gradient at Tl with measurement, so the known error doesn't cover it."], "caution": "The crystal's structure or ground state is in some doubt; see the notes after the results.", "structure": {"cell": {"a": 12.33, "b": 7.927, "c": 6.187, "beta": 98.03}, "sites": [["Tl", "4i", 0.3497, 0, 0.1865], ["Ti", "2a", 0, 0, 0], ["I", "8j", 0.1111, 0.2483, 0.2612], ["Cl", "4i", 0.1366, 0, 0.7871]], "relaxed_in": "r²SCAN+rVV10", "starting_structure": "a calculated one from the Alexandria database"}, "values": {"sites": {"Tl": {"Vzz_1e21_V_per_m2": -3.5, "asymmetry": 0.06}, "Ti": {"Vzz_1e21_V_per_m2": -6.67, "asymmetry": 0.02, "isotope": "49Ti", "quadrupole_coupling_size_MHz": 39.9, "highest_NQR_line_MHz": 8.54}, "I": {"Vzz_1e21_V_per_m2": 24.8, "asymmetry": 0.33, "isotope": "127I", "quadrupole_coupling_size_MHz": 413, "highest_NQR_line_MHz": 121}, "Cl": {"Vzz_1e21_V_per_m2": 4.99, "asymmetry": 0.22, "Vzz_axis": "towards a neighbouring Ti", "isotope": "35Cl", "quadrupole_coupling_size_MHz": 9.86, "highest_NQR_line_MHz": 4.97}}}, "ground_state": {"method": "r²SCAN+rVV10", "program": "dft", "energy_above_hull_meV_per_atom": 16, "magnetic_order": "none"}, "notes_on_the_results": {"notes": ["By Löwdin's projections, Cl's p orbital along the axis of Vzz holds 1.74 electrons, and the two across it 1.83 each on average. These counts move charge from anions to cations, so they compare only between sites with like neighbours, and to about 0.03 electron. In our tests an imbalance of under 0.2 electron followed the gradient poorly.", "The remaining notes are on the crystal's structure and ground state.", "At its size, the gap in r²SCAN+rVV10 is typically 20 to 40% too narrow, by our tests, and can be under half the real one."]}, "run_times": {"this_property": ["r²SCAN+rVV10 single point with electric field gradients (9 atoms, 126 k-points): 37 s on 4 vCPUs (Intel Xeon).", "r²SCAN+rVV10 single point (9 atoms, 126 k-points): 39 s on 4 vCPUs (Intel Xeon).", "Together these used 5.1 vCPU-minutes."]}}